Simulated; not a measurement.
{"formula": "Rb3PrNd2S6", "space_group": "C2/m", "property": "relaxed structure and formation energy", "method": {"name": "r²SCAN+rVV10", "program": "our DFT code"}, "notes": ["A learned potential took the relaxation's first steps, and DFT finished it. No distortion of lower symmetry was looked for, except any that an order of spins or orbitals brings, so the crystal may be unstable against one.", "The hull is built from a list of measured and predicted phases of these elements, in the same method. Most of those were relaxed by a learned potential and then loosely by DFT, which in a few left the potential's cell as it was.", "A label such as Rb1 counts that element's sites, in the structure's order.", "The formation energy is relative to bcc Rb, double hcp Pr, double hcp Nd and orthorhombic S₈.", "Our list of phases has no other structure of this formula, so none was compared.", "Pr and Nd are calculated as trivalent, with their 4f electrons held in the core, so those moments and levels are left out. Their PAW files are pslibrary's, regenerated with an added f projector that was set by agreement with VASP.", "Holding 4f in the core leaves false steps in formation energy from one lanthanide to the next. The energy above the hull mostly cancels these steps. A frozen 4f shell overstates the lanthanides' contraction. In our r²SCAN tests against measured cells, insulators' volumes were typically 2% too large with Pr or Nd and 1 to 2% too small with Dy to Tm, against 0.5% too large with Y, La or Lu.", "The gap in r²SCAN+rVV10 is usually too narrow, but the 4f levels that are left out, above all Pr's and Tb's, can really lie inside a wide gap, and make the real one narrower still."], "values": {"formation_energy_eV_per_atom": -2.127, "energy_above_hull_meV_per_atom": 0, "band_gap_eV": 2.53, "gap_is_direct": false, "least_direct_gap_eV": 2.8, "density_g_per_cm3": 4.16, "volume_Å3_per_atom": 29.22, "magnetic_order_without_4f_moments": "none", "dimensions_of_bonding": 3, "is_polar": false, "nearest_neighbours_Å": {"Nd–S": 2.86, "Pr–S": 2.88, "Rb–S": 3.32}, "neighbours": {"Rb1": "6 S (2 at 3.32 and 4 at 3.34 Å) [RbS₆ octahedron, angles 78 to 102°]", "Rb2": "6 S (2 at 3.33 and 4 at 3.34 Å) [RbS₆ octahedron, angles 78 to 102°]", "Pr": "6 S at 2.88 Å [PrS₆ octahedron, angles 86 to 94°]", "Nd": "6 S at 2.86 Å [NdS₆ octahedron, angles 86 to 94°]", "S1": "2 Nd at 2.86 Å, 1 Pr at 2.88 Å and 3 Rb (1 at 3.32 and 2 at 3.34 Å)", "S2": "2 Nd at 2.86 Å, 1 Pr at 2.88 Å and 3 Rb (1 at 3.33 and 2 at 3.34 Å)"}, "lowest_mixture_of_other_formulas": [{"formula": "RbNdS2", "space_group": "R-3m", "share_of_atoms": 0.667, "formation_energy_eV_per_atom": -2.133, "structure_is_from": "the Materials Project"}, {"formula": "RbPrS2", "space_group": "R-3m", "share_of_atoms": 0.333, "formation_energy_eV_per_atom": -2.118, "structure_is_from": "the Materials Project"}], "energy_above_that_mixture_meV_per_atom": 0}, "structure": {"cell": {"a": 7.283, "b": 12.617, "c": 8.009, "beta": 107.64}, "sites": [["Rb", "2a", 0, 0, 0], ["Rb", "4g", 0, 0.3335, 0], ["Pr", "2d", 0, 0.5, 0.5], ["Nd", "4h", 0, 0.1666, 0.5], ["S", "4i", 0.2316, 0, 0.7007], ["S", "8j", 0.2345, 0.3324, 0.7006]], "relaxed_in": "r²SCAN+rVV10", "before_relaxation": {"source": "a calculated one from the Alexandria database", "space_group": "C2/m", "cell": {"a": 7.337, "b": 12.71, "c": 8.099, "beta": 107.56}, "sites": [["Rb", "2a", 0, 0, 0], ["Rb", "4g", 0, 0.3333, 0], ["Pr", "2d", 0, 0.5, 0.5], ["Nd", "4h", 0, 0.1667, 0.5], ["S", "4i", 0.2308, 0, 0.6978], ["S", "8j", 0.2335, 0.3325, 0.6978]]}}, "notes_on_the_results": {"notes": ["Through its 6 S, Pr shares edges with 6 Nd. Through its 6 S, Nd shares edges with 3 Pr and 3 Nd. That count leaves out Rb.", "No moments survive from a start with parallel spins.", "The band gap is indirect, from Γ to the zone-boundary point k = (0.5, 0.5, −0.5). The least direct gap lies at a point near k = (0.5, 0.39, −0.47). Here k is in the reciprocal axes of the conventional cell."], "on_the_method": {"known_error": "On compounds with a large volume per atom in our tests, it missed measured formation enthalpies by 0.06 eV per atom and volumes by 1.7% on average. Its competing phases and elements may have used any of our builds. Put on one zero, their energies agreed within 0.13 meV per atom in nine of ten, but about one magnetic run in fifty ended in another state."}}, "run_times": {"relaxation_and_ground_state": ["The learned potential PET-OMat, first guess at the structure, which DFT may not use (12 atoms): 14 s on 4 vCPUs (Intel Xeon).", "Our DFT code, r²SCAN+rVV10 single point (12 atoms, 24 k-points, spin-polarised): 31 s on 4 vCPUs (Intel Xeon).", "Our DFT code, r²SCAN+rVV10 single point (12 atoms, 108 k-points): 8 s on 16 vCPUs (Intel Xeon).", "Our DFT code, r²SCAN+rVV10 relaxation (12 atoms, 24 k-points, 4 steps): 6 s on 16 vCPUs (Intel Xeon).", "Our DFT code, r²SCAN+rVV10 single point with band energies, 3 runs (12 atoms, 30 k-points): from 7 s (bands at 51 k-points) to 13 s (bands at 36 k-points) on 16 vCPUs, summing to 28 s.", "Together these used 14 vCPU-minutes."]}}